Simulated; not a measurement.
{"what": "Modifying a surface, as before an etch: added O, on bare Ru(0001)", "coverage": "18 O atoms in the cell, which is 23.8 per nm², or 3/2 for each (1×1) cell of the unreconstructed face", "series": "The coverage changes, through 1, 3, 4, 6, 9, 12 and 18 in the cell.", "method": "Plane-wave PAW DFT in our DFT code, with a smooth cutoff centred on 570 eV, a shifted 4×4 mesh, a dipole correction, and Gaussian smearing of 0.2 eV, extrapolated to zero. Slabs and gases were relaxed in r²SCAN+rVV10. RPBE and rev-vdW-DF2 are single points on the r²SCAN+rVV10 structures and lattice, and of those only rev-vdW-DF2 has dispersion. The cell keeps the untreated lattice, so a modified layer can be strained. Energies have no zero-point, thermal or spin–orbit terms, and none is a barrier. Each slab's energy had a search for lower electronic states, spin-polarised ones included. Each gas is the lowest of a few shapes, in each functional's own lowest spin, which needn't be the measured ground state.", "starting_surface": "Ru₆₀, over 75.6 Å². The slab was cut from the bulk crystal, with 5 atomic layers. The lowest 2 are held at the bulk's places.", "search": "Basin hopping with short anneals, on the learned potentials PET-MAD-XS and PET-MAD-S (1.6), which have no spin, tried 22,365 structures, with the added atoms on the surface, in its bonds and beneath it. From the lowest, 200 more were tried on another learned potential. The surface's own atoms could move, but none was added or lost. A structure didn't count if a molecule had come off, if two like added atoms had bonded, if one lay among the held atoms, or if it stood over 6 Å above the starting top. DFT calculated 20 of them and relaxed 6, with PET-MAD-S choosing the optimiser's steps. DFT ranked them without spin, apart from the few that had a search for lower states, and then tried 19 of the others again with spin. The lowest in this cell needn't be the real surface's form, nor one that it can reach.", "known_errors": "This kind's check against measurements passed for structures, and missed for energies and levels. In r²SCAN+rVV10, 25 bond lengths of adatoms on metals, Si and Ge were off by a mean 1.3% (0.03 Å), and the commonest site was right in all 30 layers, though for I on Ni(100) the lowest structure was a rebuilt one, and not the measured overlayer. It overbound H, O, Cl and I on metals by a mean 12% of the bond to the free atom (0.41 eV in 14 cases, against a mark of 8%), and by 28% in the four with a halogen. On those 14, rev-vdW-DF2 erred by 12% and RPBE by 5%. They take the lowest calculated coverage, which can be below the measured one. In r²SCAN+rVV10, eight changes of a work function, ionisation energy or electron affinity were off by a mean 38% (0.51 eV, against a mark of 25%), and 11 of 12 measured signs were right. The largest error was 87% (2.6 eV), for O on diamond, where the search found a rebuilt layer that the real surface needn't have. Against nine measured enthalpies of reactions among main-group gases, the bare electronic energies were off by a mean 2% (0.16 eV) in r²SCAN+rVV10, 8% in RPBE, 5% in rev-vdW-DF2 and 2% in HSE06. Against four of tungsten's fluorides, which also lack spin–orbit coupling, r²SCAN+rVV10 overbound by a mean 7% (0.9 eV). Removal energies haven't been checked against measurements, and aren't etch rates. They can jump by several eV between coverages, with how well the hole heals. Of about 1,600 whose remaining atoms another calculation also reached, a fifth were over 10% lower with the rest in its lowest known form. RPBE's removal energies can be far below the others'. In one test each on Si, TiN and HfO₂, relaxing the slabs in RPBE at its own volume raised them by 1, 5 and 19% (up to 0.65 eV), which closed under a fifth of that difference. A second search, twice as hard and from another seed, ended over 0.05 eV a cell above or below the first in 3 of 78 plain overlayers, and in 33 of 76 rebuilt layers. Those 33 differed by a median 3% of the mean reaction energy (0.04 eV), and four by over 10%. On the same structures and one k-point, VASP differed from our DFT code by a mean 0.7% in both 173 reaction energies (0.01 eV) and 100 removal energies (0.03 eV). Lower structures can still have been missed. A rebuilt layer's shift of levels depends on the structure that its search ended in, which all the methods share. In 76 such layers a second search moved it by a mean 22% (0.24 eV) in r²SCAN+rVV10, and by up to 2 eV, with a change of sign. It moved 78 plain overlayers' shifts by a mean 4%, and seven of those by 0.05 to 0.5 eV. We relaxed two coverages of N on this face again in r²SCAN+rVV10, on a slab with two more free layers. That raised their mean energies from N₂ by 7 and 18% (0.10 and 0.03 eV), and moved their changes of the work function by under 10%.", "doubts": ["Some of these results are doubtful; see the notes after them."], "lowest_structure_in_r²SCAN+rVV10": "Back bonds broken in the cell: 30. Added atoms that lie beneath a neighbour: 9. Atoms other than H, N, O, S and halogens that lie over 1.2 Å from the starting places that they best match: 12 Ru (up to 3.0 Å; 3 lifted by over 1.5 Å, and at most 2.8). With so many moved, another matching of the atoms could give far fewer broken and new bonds. New bonds among the surface's own atoms: 9 Ru–Ru. All the atoms left in one of its planes have slid sideways, and so changed their partners.", "reaction_energies_eV (negative is downhill)": [{"reaction": "1/2 O₂(g) → O(surface)", "mean_from_the_starting_surface": {"r²SCAN+rVV10": -1.83, "RPBE": -1.26, "rev-vdW-DF2": -1.74}, "methods_on_its_sign": "they agree", "mean_from_12_to_18_in_the_cell": {"r²SCAN+rVV10": -0.59, "RPBE": -0.23, "rev-vdW-DF2": -0.59}}, {"reaction": "O(g) → O(surface)", "mean_from_the_starting_surface": {"r²SCAN+rVV10": -4.66, "RPBE": -4.15, "rev-vdW-DF2": -4.82}, "methods_on_its_sign": "they agree"}, {"reaction": "H₂O(g) → O(surface) + H₂(g)", "mean_from_the_starting_surface": {"r²SCAN+rVV10": 0.66, "RPBE": 1.1, "rev-vdW-DF2": 0.68}, "methods_on_its_sign": "they agree"}], "taking_off_an_atom": {"about": "The energy to take one atom of the surface into the gas, alone or with ligands from within 5 Å. PET-MAD-S ranked up to 12 unlike atoms that have enough within that reach, mostly with only their own and the nearest others, and DFT relaxed what the easiest of those left behind. That had no further search, so each value is an upper bound on its reaction's energy in this cell. A lone atom was taken from a modified site. Bonds and moves are net changes, since a like atom can drop into the hole. Only these products were tried.", "from_this_surface": [{"leaves_as": "RuO(g)", "its_unpaired_electrons_in_r²SCAN+rVV10": 4, "energy_eV": {"r²SCAN+rVV10": 5.92, "RPBE": 3.92, "rev-vdW-DF2": 5.9}, "methods_on_the_sign": "they agree", "bonds_cut": {"Ru–O": 5, "Ru–Ru": 1}, "net_bonds_gained_by_the_rest": {"Ru–O": 1}, "its_ligands": "It had 1 of its 1 ligand already.", "atoms_tried": 7, "largest_move_of_the_rest_Å": 1.76, "doubts": ["Some of these results are doubtful; see the notes after them."], "notes_on_the_results": {"doubts": ["It's magnetic in r²SCAN+rVV10 (1.2 μB over all atoms) but hardly or not at all in RPBE, so that may be r²SCAN's known excess of magnetism."]}}, {"leaves_as": "RuO₃(g)", "its_unpaired_electrons_in_r²SCAN+rVV10": 0, "energy_eV": {"r²SCAN+rVV10": 3.91, "RPBE": 1.52, "rev-vdW-DF2": 3.3}, "methods_on_the_sign": "they agree", "bonds_cut": {"Ru–O": 5, "Ru–Ru": 1}, "net_bonds_gained_by_the_rest": {"Ru–Ru": 1, "Ru–O": 1}, "its_ligands": "It had 3 of its 3 ligands already.", "atoms_tried": 7, "largest_move_of_the_rest_Å": 1.82}, {"leaves_as": "RuO₄(g)", "its_unpaired_electrons_in_r²SCAN+rVV10": 0, "energy_eV": {"r²SCAN+rVV10": 2.66, "RPBE": -0.03, "rev-vdW-DF2": 1.84}, "methods_on_the_sign": "too near zero to tell", "bonds_cut": {"Ru–Ru": 1, "Ru–O": 7}, "net_bonds_gained_by_the_rest": {"Ru–Ru": 6, "Ru–O": 1}, "its_ligands": "It had 4 of its 4 ligands, but by the net change it left 1 of those behind, and took 1 from other atoms.", "atoms_tried": 7, "largest_move_of_the_rest_Å": 2.59}], "from_the_starting_surface": [{"leaves_as": "Ru(g)", "its_unpaired_electrons_in_r²SCAN+rVV10": 4, "energy_eV": {"r²SCAN+rVV10": 8.33, "RPBE": 7.4, "rev-vdW-DF2": 8.71}, "methods_on_the_sign": "they agree", "bonds_cut": {"Ru–Ru": 9}, "atoms_tried": 1, "largest_move_of_the_rest_Å": 0.05}]}, "the_modified_layer": {"about": "All in r²SCAN+rVV10, as means over each group. For the surface's own atoms, two numbers are the values before and after the modification. Bonds are judged by distance. A back bond joins two of the starting surface's atoms, other than H and terminal groups, and counts as broken once it's 25% longer or another atom has gone into it. ICOHP (more negative for a stronger covalent bond, and not a bond energy) and the bond order ICOBI come from our DFT code's own, still provisional projection, and compare only between bonds of the same elements. Bader's charges are left out where their basins are in doubt. Löwdin's depend on the projection, and show only trends.", "added_atoms": [{"atoms": "6 O, bonded to 3 Ru, with at least one of those over 0.6 Å above it", "height_over_those_Å": 0.37, "Bader_charge_e": -0.9, "Löwdin_charge_e": -0.64, "O–Ru": {"length_Å": 1.956, "range_Å": [1.94, 1.99], "ICOHP_eV": -3.75, "ICOBI": 0.47}}, {"atoms": "5 O, bonded to 3 Ru", "height_over_those_Å": 1.2, "Bader_charge_e": -0.78, "Löwdin_charge_e": -0.55, "O–Ru": {"length_Å": 1.966, "range_Å": [1.93, 1.99], "ICOHP_eV": -3.6, "ICOBI": 0.5}}, {"atoms": "3 O, bonded to 2 Ru", "height_over_those_Å": 0.92, "Bader_charge_e": -0.78, "Löwdin_charge_e": -0.57, "O–Ru": {"length_Å": 1.891, "ICOHP_eV": -4.97, "ICOBI": 0.73}}, {"atoms": "2 O, bonded to 4 Ru, with at least one of those over 0.6 Å above it", "height_over_those_Å": 0.55, "Bader_charge_e": -0.94, "Löwdin_charge_e": -0.61, "O–Ru": {"length_Å": 2.013, "range_Å": [1.99, 2.05], "ICOHP_eV": -3.12, "ICOBI": 0.38}}, {"atoms": "1 O, bonded to 1 Ru", "height_over_those_Å": 1.1, "Bader_charge_e": -0.53, "Löwdin_charge_e": -0.32, "O–Ru": {"length_Å": 1.653, "ICOHP_eV": -10.15, "ICOBI": 1.59}}, {"atoms": "1 O, bonded to 2 Ru, with at least one of those over 0.6 Å above it", "height_over_those_Å": -1.13, "Bader_charge_e": -0.78, "Löwdin_charge_e": -0.56, "O–Ru": {"length_Å": 1.909, "ICOHP_eV": -4.42, "ICOBI": 0.76}}], "lowest_and_highest_added_atom_over_the_starting_top_Å": [-0.92, 3.91], "mean_distance_to_the_nearest_like_added_atom_Å": {"O": 2.63}, "the_surface's_atoms": [{"atoms": "4 Ru, bonded to 1 O of the added atoms", "rise_Å": -0.01, "Bader_charge_e": [0.06, 0.22], "change_of_Löwdin_charge_e": 0.1, "back_bonds_an_atom": {"before": 12.0, "kept": 10.0, "broken": 2.0, "new": {"Ru": 1.0}}, "kept_back_bonds": {"to": "Ru", "length_Å": [2.67, 2.705], "ICOHP_eV": [-1.43, -1.34], "ICOBI": [0.282, 0.28]}}, {"atoms": "1 Ru, bonded to 2 O of the added atoms", "rise_Å": -0.05, "Bader_charge_e": [0.06, 0.47], "change_of_Löwdin_charge_e": 0.29, "back_bonds_an_atom": {"before": 12.0, "kept": 9.0, "broken": 3.0}, "kept_back_bonds": {"to": "Ru", "length_Å": [2.681, 2.717], "ICOHP_eV": [-1.4, -1.28], "ICOBI": [0.269, 0.279]}}, {"atoms": "7 Ru, bonded to 3 O of the added atoms", "rise_Å": 0.13, "Bader_charge_e": [-0.06, 0.8], "change_of_Löwdin_charge_e": 0.63, "back_bonds_an_atom": {"before": 9.0, "kept": 6.9, "broken": 2.1, "new": {"Ru": 1.0}}, "kept_back_bonds": {"to": "Ru", "length_Å": [2.661, 2.69], "ICOHP_eV": [-1.57, -1.26], "ICOBI": [0.356, 0.287]}}, {"atoms": "2 Ru, bonded to 4 O of the added atoms", "rise_Å": 0.34, "Bader_charge_e": [-0.06, 1.08], "change_of_Löwdin_charge_e": 0.78, "back_bonds_an_atom": {"before": 9.0, "kept": 6.0, "broken": 3.0, "new": {"Ru": 1.0}}, "kept_back_bonds": {"to": "Ru", "length_Å": [2.656, 2.748], "ICOHP_eV": [-1.57, -1.05], "ICOBI": [0.358, 0.249]}}, {"atoms": "3 lifted Ru, bonded to 5 O of the added atoms", "rise_Å": 2.58, "Bader_charge_e": [-0.06, 1.89], "change_of_Löwdin_charge_e": 1.37, "size_of_the_Hirshfeld_moment_μB": [0, 0.19], "back_bonds_an_atom": {"before": 9.0, "kept": 2.0, "broken": 7.0}, "kept_back_bonds": {"to": "Ru", "length_Å": [2.697, 2.869], "ICOHP_eV": [-1.5, -0.49], "ICOBI": [0.337, 0.244]}}], "broken_back_bonds_in_the_cell": 30, "the_cell's_net_and_summed_absolute_moments_μB": {"after": [0.0, 0.9]}}, "levels_eV": {"work_function_before_and_after": {"r²SCAN+rVV10": [5.08, 6.25], "RPBE": [4.8, 5.89], "rev-vdW-DF2": [5.23, 6.29]}, "its_change": {"r²SCAN+rVV10": 1.17, "RPBE": 1.1, "rev-vdW-DF2": 1.05}}, "other_structures": {"others_that_r²SCAN+rVV10_relaxed_to_within_0.01_to_0.2_eV_a_cell": 0}, "structure": {"about": "Relaxed in r²SCAN+rVV10, in Cartesian Å, and without its 36 deepest atoms.", "cell": [[9.343, 0.0, 0.0], [-4.671, 8.091, 0.0], [0.0, 0.0, 28.0]], "added": ["O 0.52 1.35 14.36", "O 5.45 1.35 14.08", "O 2.96 0.04 13.88", "O 2.96 2.66 13.87", "O 1.34 2.67 11.89", "O 1.34 0.03 11.89", "O 6.13 5.33 11.88", "O 1.46 5.46 11.88", "O -0.81 6.73 11.86", "O 3.87 4.06 11.86", "O 3.63 1.35 11.78", "O -0.89 4.04 11.78", "O 3.79 6.75 11.78", "O 8.38 1.35 11.76", "O 6.06 0.04 11.65", "O 6.06 2.66 11.65", "O -1.56 8.08 9.53", "O 3.12 2.70 9.53"], "others": ["Ru 1.76 1.35 13.26", "Ru 4.58 0.13 12.91", "Ru 4.58 2.56 12.91", "Ru -2.44 6.73 10.79", "Ru 2.23 4.06 10.79", "Ru 4.63 5.38 10.61", "Ru -0.04 5.41 10.61", "Ru 2.23 6.74 10.58", "Ru 6.90 4.05 10.58", "Ru -0.11 2.67 10.58", "Ru 9.23 0.03 10.58", "Ru 6.87 1.35 10.48", "Ru 6.18 5.36 8.42", "Ru 1.50 5.43 8.42", "Ru 3.90 6.74 8.41", "Ru -0.77 4.05 8.41", "Ru 1.46 2.71 8.39", "Ru -3.21 8.08 8.39", "Ru -0.76 1.35 8.39", "Ru -0.73 6.69 8.37", "Ru 3.94 4.10 8.37", "Ru 4.00 1.35 8.35", "Ru 1.60 8.09 8.32", "Ru 6.27 2.70 8.32"]}, "notes_on_the_results": {"doubts": ["It's magnetic in r²SCAN+rVV10 (0.9 μB over all atoms) but hardly or not at all in RPBE, so that may be r²SCAN's known excess of magnetism."]}, "run_times": ["r²SCAN+rVV10 relaxation of the starting surface in our DFT code, with other functionals' single points (60 atoms): 1,466 s on 16 vCPUs (AMD EPYC).", "r²SCAN+rVV10 relaxations of a gas in our DFT code, with other functionals' single points, 8 runs (1 to 5 atoms): 29 to 1,575 s each on 8 vCPUs (AMD EPYC).", "relaxations with the treatment undone, on the learned potential PET-MAD-S (1.6): 29 s on 32 vCPUs (AMD EPYC).", "r²SCAN+rVV10 relaxations of the surfaces that products leave behind, in our DFT code, with other functionals' single points, 3 runs (59 to 76 atoms): 719 to 15,464 s each on 32 vCPUs (AMD EPYC, AMD EPYC 9755).", "basin hopping on the learned potentials PET-MAD-XS and PET-MAD-S (1.6), 2 runs (78 atoms): 2,443 to 2,829 s each on 16 vCPUs (AMD EPYC).", "random changes to structures, with no calculation: 10 s on 4 vCPUs (AMD EPYC).", "relaxations with a learned potential, and not DFT (78 atoms): 28 s on one shared H100.", "r²SCAN+rVV10 relaxations of a coverage's candidates in our DFT code, with other functionals' single points, 2 runs (78 atoms): 7,013 to 10,526 s each on 32 vCPUs (AMD EPYC)."]}